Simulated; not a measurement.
{"formula": "Rb2PrPuO6", "space_group": "Fm-3m", "property": "band gap", "method": {"name": "HSE06, without phonons or spin–orbit coupling", "program": "our DFT code", "known_error": "We have no test on such magnets, and in our tests on four magnetic dioxides of actinides HSE06 missed the measured gap by 0.3 eV on average."}, "notes": ["Whether the gap is direct is judged in the zone of the magnetic cell, which is twice as large as the crystal's primitive cell and folds its bands.", "Real 4f levels can lie within the gap, and absorb light below it.", "Spin–orbit coupling, which is left out, splits a partly filled f shell, and may change this gap markedly.", "The remaining notes are on the crystal's structure and ground state.", "Pr is calculated as trivalent, with its 4f electrons held in the core, so their moment and levels are left out. Its PAW file is pslibrary's, regenerated with an added f projector that was set by agreement with VASP.", "A partly filled 5f shell has several states in r²SCAN, and a calculation can end in one that is up to 0.1 eV per atom above the lowest, with another gap and another ranking of the magnetic orders.", "r²SCAN puts the filled 5f levels of plutonium too high and the empty ones too low, so the real gap may be much wider than r²SCAN's, as it was by 1.5 to 2 eV in our tests of three dioxides.", "The ground state's values with spin–orbit coupling are our DFT code's without it, plus the changes that VASP finds in r²SCAN, since our DFT code can't add it with our PAW files that hold 4f electrons in the core.", "r²SCAN can choose the wrong magnetic order, or give one to a crystal that really has none."], "caution": "The crystal's structure or ground state is in some doubt; see the notes after the results.", "values": {"band_gap_eV": 3.26, "gap_type": "indirect, but nearly direct", "least_direct_gap_eV": 3.28, "band_gap_with_spin_orbit_eV": null}, "structure": {"cell": {"a": 8.784}, "sites": [["Rb", "8c", 0.25, 0.25, 0.25], ["Pr", "4a", 0, 0, 0], ["Pu", "4b", 0.5, 0.5, 0.5], ["O", "24e", 0.2714, 0, 0]], "relaxed_in": "r²SCAN", "starting_structure": "a calculated one from the Alexandria database"}, "ground_state": {"method": "r²SCAN", "program": "our DFT code", "energy_above_hull_meV_per_atom": 0, "band_gap_eV": 2.16, "band_gap_with_spin_orbit_eV": 1.58, "magnetic_order_without_4f_moments": "antiferromagnetic"}, "notes_on_the_results": {"notes": ["HSE06 with spin–orbit coupling isn't set up here for magnets. The change that the coupling makes in VASP's r²SCAN would leave a gap of 2.68 eV, but what it does to this partly filled shell there needn't hold in HSE06.", "The remaining notes are on the crystal's structure and ground state.", "Pr's filled 4f level can really lie above the anions' bands, and narrow the gap greatly. Pr₂O₃'s measured optical gap is 3.9 eV (quoted by Boust et al., arXiv:2110.00400), while in our test HSE06 gave 5.3 with Pr's 4f shell frozen. Pr is really tetravalent in oxides such as PrO₂, but is held trivalent here. By this crystal's formula, its anions need more than three electrons from each Pr, so it may really hold Pr⁴⁺, with another gap, a smaller volume and a lower energy.", "The ground state's moments on plutonium are the spins alone, without the orbital moments that spin–orbit coupling brings. The real moments on plutonium, and their order, may be quite different, or they may vanish.", "The ground state's band edges weren't searched for again with spin–orbit coupling, so its gap with that may be too wide."]}, "run_times": {"this_property": ["Our DFT code, HSE06 single point with band energies, 2 runs (20 atoms, 25 k-points, bands at 8 k-points, spin-polarised): 6.2 to 7.6 min each on 16 vCPUs (Intel Xeon).", "Our DFT code, PBEsol+U single point, 2 runs (20 atoms, 16 k-points, spin-polarised): 8 to 15 s each on 4 vCPUs (Intel Xeon).", "Our DFT code, PBEsol+U search for the lowest filling of the orbitals (20 atoms, 16 k-points, spin-polarised, light settings): 41 s on 4 vCPUs (Intel Xeon).", "Together these used 3.8 vCPU-hours."]}}